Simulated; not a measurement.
{"formula": "Y6Ge2Se3S", "space_group": "C2/m", "property": "optical response and colour of a metal", "method": {"name": "r²SCAN", "program": "dft", "known_error": "In our tests on 21 metals, its reflectance near 633 nm missed the measured one by 4 percentage points in the median, but by 19 to 28 in copper, TiN and AuAl₂, and in an earlier test by 38 in VN."}, "notes": ["The spectrum is that of independent particles, without local fields or spin–orbit coupling. The free electrons' damping isn't calculated, but taken as 0.1 eV. The transitions between bands are smeared by 0.1 eV, and their lifetimes, which would smooth peaks and dips, are left out.", "A reflectance is a flat surface's at normal incidence, and the colour is that of its mirror reflection in daylight. They and ε are means over polarisations. The film is free-standing and has that mean ε, and the sunlight is AM1.5G. The sphere is far smaller than the wavelength, and a value for a range is a mean over photon energy.", "The lowest plasmon is taken as the first energy at which ε₁ rises through zero with an ε₂ under 2, or under 5 if that zero is sharp. The strongest peak of energy loss can lie far higher. Over 8 eV ε₁ often grazes zero, so the plasmon can be many eV wide, and another zero could have counted. Its energy hasn't been tested against measurement."], "structure": {"cell": {"a": 17.856, "b": 4.086, "c": 8.196, "beta": 103.72}, "sites": [["Y", "4i", 0.1643, 0, 0.5926], ["Y", "4i", 0.1693, 0, 0.0752], ["Y", "4i", 0.4952, 0, 0.2561], ["Ge", "4i", 0.3344, 0, 0.1696], ["Se", "2a", 0, 0, 0], ["Se", "4i", 0.3353, 0, 0.6654], ["S", "2c", 0, 0, 0.5]], "relaxed_in": "r²SCAN", "starting_structure": "a calculated one from the Alexandria database"}, "values": {"unscreened_plasma_energy_of_free_electrons_eV": 3.93, "least_unscreened_plasma_energy_over_polarisations_eV": 3.68, "polarisation_of_plasmon_and_onset": "in the direction in which the crystal conducts best", "lowest_plasmon_eV": 16.41, "interband_onset_eV": null, "reflectance_percent": {"450 nm": 29, "550 nm": 32, "633 nm": 33, "650 nm": 33}, "permittivity_at_633_nm": {"ε1": 4.6, "ε2": 8.3}, "interband_ε2": {"0.5 eV": 5.7, "0.75 eV": 3.0, "1 eV": 2.3, "1.25 eV": 3.7, "1.5 eV": 5.8, "2 eV": 8.0, "3 eV": 6.9, "5 eV": 6.7}, "colour_CIELAB": {"L*": 63, "a*": 0, "b*": 3, "C*": 3}, "sunlight_absorbed_by_an_opaque_piece_percent": 61, "daylight_through_a_10_nm_film_percent": 48, "width_of_hyperbolic_range_eV": 0.0, "absorption_of_a_small_sphere_in_water_um2_per_um3": {"400 to 700 nm": 17, "700 to 1350 nm": 13}, "mean_interband_ε2_from_800_to_2500_nm": 3.7}, "ground_state": {"method": "r²SCAN", "program": "dft", "energy_above_hull_meV_per_atom": 17, "magnetic_order": "none"}, "notes_on_the_results": {"notes": ["The free electrons' plasma energy is 3.93 eV (4.1 along b, 4.0 at 47° from a and 3.7 at 34° from c). The plasmon is given for light polarised in the direction in which the crystal conducts best. That polarisation's ε₁ first rises through zero at 1.15 eV, but with an ε₂ of 5.9 that is too damped to count as a plasmon. The lowest zero that is sharp, or has little loss, is the plasmon at 16.41 eV.", "Up to 8 eV, the mean ε₂ of the transitions between bands has local peaks of 8.3 at 1.9 eV and 7.8 at 5.6 eV. For light polarised in the direction in which the crystal conducts best, the ε₂ of the transitions between bands is already over 1 at 0.3 eV, the lowest energy that is looked at, so no onset is given. A clear window, in which it stays under 1 just above the plasmon, is looked for only where the plasmon lies under 5 eV.", "Between 0.5 and 5 eV, a small sphere of it in water absorbs with its most prominent peak at 1.05 eV, where its cross-section for each volume is 27 μm² per μm³ and ε is −4.4 + 3.2i for the polarisation that absorbs most. By 5 eV that cross-section has risen further, to 36. The sphere's plasmon needs ε₁ near −3.5 and a small ε₂.", "From 6.51 eV to 7.33 eV, ε₁ is negative for one polarisation and positive for another, and that is the widest of several such stretches. But to count as hyperbolic it has to be larger in size than ε₂ in both, and no such range is 0.05 eV wide. Within that stretch it comes nearest at 6.75 eV, where ε is −0.66 + 7.1i along b and 0.63 + 7.0i at 35° from a."]}, "run_times": {"this_property": ["r²SCAN single point with independent-particle optics (12 atoms, 240 k-points, 120-point k-mesh for the optics, 186 bands, k·p interpolation between the k-points): 54 s on 16 vCPUs (AMD EPYC)."]}}